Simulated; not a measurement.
{"formula": "Ba2CaUO6", "space_group": "C2/m", "property": "point defect", "of": {"defect": "Ca on U's site"}, "method": {"name": "HSE06 supercell at one k-point, with the atoms held where r²SCAN left them after a search in PBEsol, and corrected for its size", "program": "VASP 6.6.1, with our DFT code for the band gap and the permittivities, and pydefect 0.10.1 for the correction", "known_error": "This sort of defect wasn't checked systematically, but donors' levels deeper than 0.1 eV were 0.3 eV from measured ones on average, and anion vacancies' 0.5 eV; it binds localised holes less deeply than our study in r²SCAN, by up to 2 eV in the widest gaps."}, "notes": ["Charges from +4 to −4 were calculated, in a supercell of 60 atoms whose images lie 10.6 Å apart. There, at one mean-value k-point, away from Γ, VASP relaxed 41 defect structures with PBEsol, and then, with r²SCAN, the best at each charge that the defect held. A relaxation stops, often at its first step in the second functional, once it is predicted to gain under 4 meV more in the first or 8 meV in the second, and that gain is counted. One that runs out of steps may have up to 50 meV left. The size correction (after Kumagai and Oba) uses a static permittivity of 14.0 to 19.5 by axis.", "This Ca has no valence electron left to give once the defect's charge is −4, so at −2 the further holes are on the host's atoms. Only the nearest neighbours are listed, so longer bonds may be left out.", "The remaining notes are on the crystal's structure and ground state.", "Where empty 5f levels set the gap, that in r²SCAN can be far narrower than a hybrid functional's, and we haven't tested it against measurement.", "With spin–orbit coupling a gap in r²SCAN is usually too narrow, so it needn't be nearer the real one than the gap without."], "caution": "Some of these results are doubtful; see the notes after them.", "values": {"host_band_gap_eV": 4.11, "stable_charges": null, "transition_levels": [{"charges": "+1/-1", "above_valence_band_eV": null, "below_conduction_band_eV": null}, {"charges": "-1/-2", "above_valence_band_eV": 1.71, "below_conduction_band_eV": 2.4}, {"charges": "-2/-4", "above_valence_band_eV": 2.19, "below_conduction_band_eV": 1.92}]}, "structure": {"cell": {"a": 10.617, "b": 6.117, "c": 6.193, "beta": 125.52}, "sites": [["Ba", "4i", 0.2502, 0, 0.7431], ["Ca", "2a", 0, 0, 0], ["U", "2d", 0, 0.5, 0.5], ["O", "4i", 0.2652, 0, 0.1902], ["O", "8j", 0.0413, 0.2621, 0.3063]], "relaxed_in": "r²SCAN", "starting_structure": "a calculated one from the Alexandria database"}, "ground_state": {"method": "r²SCAN", "program": "our DFT code", "energy_above_hull_meV_per_atom": 0, "magnetic_order": "none"}, "notes_on_the_results": {"notes": ["VASP then ran HSE06 on seven of the defect's structures and on the perfect cell, with the atoms held. Those are the states that were stable in r²SCAN or might become so, and the hybrid hasn't tested any other charge. The valence-band top is the perfect cell's highest level, moved by r²SCAN's step from its k-point to the true top, and the gap of 4.1 eV is HSE06's by our DFT code. These values leave out spin–orbit coupling, which narrows the ground state's gap by 0.29 eV.", "As the Fermi level rises through the gap, the defect's charge seems to go from +1 to −1, then −2, then −4. (+1/−1) isn't settled: at a charge of 0, a further hole may well be held like the one before it, but this method can't show by how much. Whatever that state's energy, the charges +1 and −1 cross 0.91 eV above the valence-band top and 3.20 eV below the conduction-band bottom, so the acceptor level is at least that deep. The charge of +1 may not be stable at all, since the state at a charge of 0 may lie lower. (−1/−2) lies 1.71 eV above the valence-band top and 2.40 eV below the conduction-band bottom. (−2/−4) lies 2.19 eV above the valence-band top and 1.92 eV below the conduction-band bottom. It takes more than one electron at once (negative U), and there the charge −3 lies 0.19 eV higher.", "Counting from the valence-band top, the study from r²SCAN's energies, in the same gap, has (+1/−1) at 0.75 eV; (−1/−2) at 1.83 eV; (−2/−3) at 2.02 eV; (−3/−4) at 2.18 eV. That study's energy at a charge of −3 isn't plain r²SCAN's, whose self-interaction tends to spread a carrier. The trapped hole's energy is taken from its orbital, as calculated in the same structure without that carrier. Not all of that study's levels are settled.", "At a charge of −4, it has 6 O at 2.27 Å, where U had 6 O at 2.09 Å. At a charge of −2, it has 6 O at 2.19 to 2.31 Å, where U had 6 O at 2.09 Å, and 2 O atoms have moved 0.8 to 1.0 Å off their sites, and two O have formed a bond of 1.52 Å. At a charge of −1, with one unpaired electron and 92% of the atoms' spin on two O, it has 6 O at 2.18 to 2.31 Å, where U had 6 O at 2.09 Å, and one O atom has moved 1.1 Å off its site, and two O have formed a bond of 1.51 Å. At a charge of +1, with one unpaired electron and 66% of the atoms' spin on four O, it has 6 O at 2.16 to 2.32 Å, where U had 6 O at 2.09 Å, and one O atom has moved 1.3 Å off its site, and two O have formed a bond of 1.44 Å.", "At a charge of +1, HSE06 leaves a force of 1.7 eV/Å, net of any in the perfect cell, on an atom, so that state might gain up to some tenths of an eV by relaxing. With self-interaction taken out, the study in r²SCAN traps a hole 2.18 eV from the valence-band top, at a charge of −3. Methods can differ by half an eV or more on such a carrier, even on one structure.", "Much of the conduction-band bottom lies on U, whose 5f levels r²SCAN misplaces, so the defect's levels are less sure than usual.", "These further numbers aren't settled. By HSE06's own states, at +1, 0, −1, −2, −3 and −4, (0/−1) lies 0.02 eV inside the valence band.", "HSE06 often makes so wide a gap too narrow, by a few tenths of an eV or, in the widest, by over 2 eV, so levels may lie further from one edge or both than is given, and one just inside the true gap may be missed.", "Another form of this crystal is 1 meV per atom lower, so this one may be unstable to a distortion that this supercell can't hold."]}, "run_times": {"this_property": ["Our DFT code, r²SCAN single point (10 atoms, 60 k-points): 7 s on 4 vCPUs (Intel Xeon).", "Our DFT code, HSE06 single point with band energies (10 atoms, 60 k-points, bands at 7 k-points): 62 s on 16 vCPUs (Intel Xeon).", "Our DFT code, r²SCAN single point with band energies (10 atoms, 5×5×5 k-mesh, bands at 4 k-points): 13 s on 4 vCPUs (Intel Xeon).", "Our DFT code, r²SCAN DFPT Γ-point phonons, permittivity and Born charges with their ground state (10 atoms, 108 k-points, 288-point k-mesh for the field's response in a reduced basis, 768-point k-mesh for the sum of the electric susceptibility): 11 min on 16 vCPUs (Intel Xeon).", "pydefect, finite-size charge corrections, 55 runs: 2 to 5 s each on 4 vCPUs (AMD EPYC), summing to 2.5 min.", "Its runs, timed or not, include those on the perfect crystal, and the semilocal search for the defect's structures."]}}